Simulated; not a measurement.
{"formula": "La4P2TeSe", "space_group": "P2/m", "property": "Bader charges", "method": {"name": "r²SCAN+rVV10, with Bader's analysis of the density", "program": "our DFT code", "known_error": "In our tests on over 100 crystals, our DFT code's and VASP's mean charges of an element differed by 0.01 e in the median, and by about 0.3 e at most, in perchlorates, where our DFT code's match a calculation with all the electrons."}, "notes": ["A Bader charge is not an oxidation state: in a salt it's usually smaller, and in an alloy it also counts how the atoms share the space.", "Our own script averages the atoms' charges, and gives any maximum of the density on a bond between two like atoms of a non-metal or metalloid to those atoms.", "Electrons between the atoms, as in an electride, count as an atom's unless the density has a maximum there.", "The values leave out spin–orbit coupling."], "structure": {"cell": {"a": 7.489, "b": 4.319, "c": 7.643, "beta": 109.01}, "sites": [["La", "2m", 0.2655, 0, 0.7767], ["La", "2n", 0.249, 0.5, 0.228], ["P", "1a", 0, 0, 0], ["P", "1e", 0.5, 0.5, 0], ["Te", "1f", 0, 0.5, 0.5], ["Se", "1g", 0.5, 0, 0.5]], "relaxed_in": "r²SCAN+rVV10", "starting_structure": "a calculated one from the Alexandria database"}, "values": {"mean_charges_e": {"La": 1.62, "P": -1.86, "Te": -1.34, "Se": -1.41}, "mean_basin_volumes_Å3": {"La": 23.2, "P": 32.7, "Te": 40.5, "Se": 35.1}}, "ground_state": {"method": "r²SCAN+rVV10", "program": "our DFT code", "energy_above_hull_meV_per_atom": 13, "magnetic_order": "none"}, "run_times": {"this_property": ["Our DFT code, r²SCAN+rVV10 single point with Bader charges (8 atoms, 384 k-points): 17 s on 16 vCPUs (AMD EPYC)."]}}